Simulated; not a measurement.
{"formula": "CaUTaO6", "space_group": "P-31c", "property": "effective masses", "method": {"name": "r²SCAN+U without spin–orbit coupling or phonons, as the bare bands' conductivity masses, averaged over each edge's carriers at 300 K", "program": "The DFT code and BoltzTraP2 26.3.1"}, "notes": ["A carrier's mass is the harmonic mean over directions.", "The distance to the next band is the least at one k-point, among the states within 0.1 eV of the edge.", "A density-of-states mass is that of one band with both spins which would hold as many carriers.", "The moments are held in their order, which a real crystal may have lost at 300 K. Another order, even of nearly the same energy, can halve or double a heavy mass.", "Values are capped at 50 mₑ. A heavier mass is only rough, and the interpolation's noise can make it far too light.", "These masses can depend strongly on the U, and with the same U two codes differed by a quarter in one of our tests. Real carriers in such a crystal may hop as small polarons, which are left out.", "In reality an actinide's 5f bands are much changed by spin–orbit coupling and by correlation, which are left out, so the figures for any edge that is made of them are only a rough guide.", "Coordinates of k are in the reciprocal axes of the conventional cell.", "The remaining notes are on the crystal's structure and ground state.", "The ground state's moments on uranium are the spins alone, without the orbital moments that spin–orbit coupling brings. The real moments on uranium, and their order, may be quite different, or they may vanish.", "In our tests on UO₂, CeO₂ and CeF₃, the gap in r²SCAN+U was about 1 to 3 eV too narrow (against the measured gaps in Chen and Kaltsoyannis, J. Phys. Chem. C 126, 11426, 2022; Lukens et al., Chemical Science, 2023; and Itoh et al., Journal of Luminescence, 2009).", "With spin–orbit coupling a gap in r²SCAN+U is usually too narrow, so it needn't be nearer the real one than the gap without.", "r²SCAN+U can choose the wrong magnetic order, or give one to a crystal that really has none."], "caution": "Some of these results are doubtful; see the notes after them.", "structure": {"cell": {"a": 5.567, "c": 9.609}, "sites": [["Ca", "2b", 0, 0, 0], ["U", "2c", "1/3", "2/3", 0.25], ["Ta", "2d", "2/3", "1/3", 0.25], ["O", "12i", 0.0214, 0.3734, 0.6393]], "relaxed_in": "r²SCAN+U (U = 1 eV on uranium)", "starting_structure": "a calculated one from the Alexandria database"}, "values": {"electron_mass_mₑ": 6.3, "electron_masses_by_direction_mₑ": {"in the ab plane": 4.9, "along c": 15}, "electron_density_of_states_mass_mₑ": 11, "effective_density_of_conduction_states_at_300_K_per_cm3": 8.6e+20, "conduction_bottom_at": "near k = (0.3, 0.03, 0.01)", "distance_to_the_next_conduction_band_of_its_spin_eV": 0.0, "distance_to_the_conduction_bottom_of_the_other_spin_eV": 0.3, "hole_mass_mₑ": "over 50", "hole_masses_by_direction_mₑ": {"in the ab plane": "over 50", "along c": 40}, "hole_density_of_states_mass_mₑ": 27, "effective_density_of_valence_states_at_300_K_per_cm3": 3.5e+21, "valence_top_at": "M", "distance_to_the_next_valence_band_of_its_spin_eV": 0.0, "distance_to_the_valence_top_of_the_other_spin_eV": 1.22}, "ground_state": {"method": "r²SCAN+U", "program": "dft", "energy_above_hull_meV_per_atom": 65, "magnetic_order": "ferromagnetic", "kind_of_order_is_decided_in_this_method": false}, "notes_on_the_results": {"notes": ["The valence band comes within 0.02 eV of its top at a point near k = (0.3, 0.03, 0.01) too.", "Holes, whose edge lies at M: 80 mₑ in the ab plane and 39.5 along c, with a harmonic mean of 60. Their band comes within 0.02 eV of that edge at a point near k = (0.3, 0.03, 0.01), where the gap counts as direct. Their density-of-states mass, that of one band with both spins which would hold as many carriers as all their valleys do, is 27.0 mₑ. At the edge's own wavevector, the next band of its spin lies 0.02 eV lower. Among the states within 0.1 eV of the edge, that vertical distance falls to zero. The other spin's edge lies about 1.22 eV lower.", "The remaining notes are on the crystal's structure and ground state.", "The magnetic order is undecided, since the lowest states are too close to rank with confidence.", "The gap depends on the order: in r²SCAN+U and on the same k-points, another state, with opposed spins and no net moment, has a gap that is 0.05 eV wider."], "on_the_method": {"known_error": "We have no test on magnets or on bands as narrow as its electrons' and holes', whose masses depend strongly on the functional and the U, and whose real carriers often hop as small polarons."}}, "run_times": {"this_property": ["r²SCAN+U single point with band energies, 5 runs (18 atoms, 196 k-points, spin-polarised): from 12 s (bands at 2 k-points) to 71 s (bands at 320 k-points) on 16 vCPUs, summing to 3.7 min.", "BoltzTraP2, band interpolation and Boltzmann transport (18 atoms, 10 bands, 201 irreducible k-points): 6 s on 4 vCPUs (Intel Xeon).", "Together these used 59 vCPU-minutes."]}}